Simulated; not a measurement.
{"formula": "Rb3Bi", "space_group": "P6_3/mmc", "property": "lattice thermal conductivity", "of": {"temperature_K": 300}, "method": {"name": "the phonons' Boltzmann equation by relaxation times, with three-phonon and isotope scattering, and wave-like tunnelling between branches, on forces from r²SCAN+rVV10", "program": "The DFT code and phono3py 4.13, with our own scripts for the force constants", "known_error": "In our tests near 300 K, some in PBEsol, crystals that were too anharmonic for this method or had imaginary modes came out at 0.3 to 4 times the measured value."}, "notes": ["An element's sites are numbered in the order in which the structure lists them.", "The vibrations are calculated without spin–orbit coupling, which can shift them with such heavy atoms.", "The remaining notes are on the crystal's structure and ground state.", "Without spin–orbit coupling, the gap in r²SCAN+rVV10 of a compound of Pb, Bi or Po can be far wider than the real one, as it is in PbTe and Bi₂Te₃.", "With spin–orbit coupling a gap in r²SCAN+rVV10 is usually too narrow, so it needn't be nearer the real one than the gap without."], "caution": "Some of these results are doubtful; see the notes after them.", "values": {"conductivity_W_per_m_K": null}, "structure": {"cell": {"a": 6.407, "c": 11.307}, "sites": [["Rb", "2b", 0, 0, 0.25], ["Rb", "4f", "1/3", "2/3", 0.5833], ["Bi", "2c", "1/3", "2/3", 0.25]], "relaxed_in": "r²SCAN+rVV10", "starting_structure": "a calculated one from the Materials Project"}, "ground_state": {"method": "r²SCAN+rVV10", "program": "dft", "energy_above_hull_meV_per_atom": 0, "magnetic_order": "none"}, "notes_on_the_results": {"notes": ["The conductivity isn't settled, since the fitted force constants give imaginary phonons, among them one of 13i cm⁻¹ at K (in the Brillouin zone of P6_3/mmc), with 100% of its kinetic energy on Rb (56% on Rb1 and 44% on Rb2), so the crystal may be unstable at 0 K in this method, though the error from the fit or the k-points can be as large in a soft mode.", "With the imaginary modes simply left out, phono3py gives 0.24 W/(m K) at 300 K, as a mean over directions, with principal values from 0.22 to 0.27. That is by relaxation times and tunnelling, and without four-phonon scattering. It may be far off, and counts as no value. In our test in DFT, five real crystals with modes of up to 110i cm⁻¹ came out at 0.3 to 1.9 times their measured conductivities.", "Its harmonic spectrum, by frozen waves, leaves it unsettled whether any mode is imaginary. The lowest came out at 13i cm⁻¹ at K.", "The remaining notes are on the crystal's structure and ground state.", "Spin–orbit coupling takes the ground state's density of states at the Fermi level from 0.00 to 1.27 per eV per atom."]}, "run_times": {"this_property": ["Drawing of randomly displaced supercells: 1 s on 4 vCPUs (Intel Xeon).", "r²SCAN+rVV10 single point, 82 runs: from 16 s (32 atoms, 2×2×2 k-mesh) to 81 s (40 atoms, 36 k-points) on 16 vCPUs, summing to 44 min.", "phono3py, harmonic phonons, after a fit of force constants to given forces (8 atoms, 1,183 q-points): 11 s on 16 vCPUs (AMD EPYC).", "phono3py, phonon Boltzmann transport by relaxation times with three-phonon scattering, after a fit of force constants to given forces (8 atoms, 1,183 q-points): 64 s on 16 vCPUs (Intel Xeon).", "Together these used 12 vCPU-hours."]}}